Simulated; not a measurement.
{"formula": "AsPO4", "space_group": "P2_1/m", "property": "spin–orbit splittings at the band edges", "method": {"name": "r²SCAN with spin–orbit coupling", "program": "dft", "known_error": "In our tests on 11 semiconductors with no atom heavier than tellurium, r²SCAN's split-off energies were typically 5% under the measured ones (in Carrier and Wei, arXiv:cond-mat/0403409), while its gaps are usually too narrow, and its spin splittings have had only one test against measurement (Sakano et al., arXiv:1205.3005)."}, "notes": ["The bands, and so the gap, were made self-consistent with spin–orbit coupling, with no atom moved.", "The crystal has an inversion, which with time reversal keeps every level twofold, so no band's spins are split.", "Coordinates of k are in the reciprocal axes of the conventional cell.", "The remaining notes are on the crystal's structure and ground state.", "The gap in r²SCAN+rVV10 is typically 20 to 30% too narrow, by our tests."], "values": {"r²SCAN_gap_without_the_coupling_eV": 5.18, "r²SCAN_gap_with_the_coupling_eV": 5.17, "valence_top_at": "near k = (0, 0.42, 0.5)", "conduction_bottom_at": "zone-boundary point k = (0, 0, 0.5)", "valence_spin_splitting_meV": 0, "valence_spin_splitting_coefficient_α_eV_Å": 0, "conduction_spin_splitting_meV": 0, "conduction_spin_splitting_coefficient_α_eV_Å": 0}, "structure": {"cell": {"a": 4.553, "b": 6.55, "c": 5.065, "beta": 92.39}, "sites": [["As", "2e", 0.2092, 0.25, 0.2105], ["P", "2e", 0.717, 0.25, 0.6139], ["O", "2e", 0.3774, 0.25, 0.5465], ["O", "2e", 0.8421, 0.25, 0.3291], ["O", "4f", 0.1958, 0.5627, 0.2279]], "relaxed_in": "r²SCAN+rVV10", "starting_structure": "a calculated one from the Open Quantum Materials Database"}, "ground_state": {"method": "r²SCAN+rVV10", "program": "dft", "energy_above_hull_meV_per_atom": 23, "magnetic_order": "none"}, "notes_on_the_results": {"notes": ["Without the coupling, neither edge is a threefold level that lies clear of the other bands, so no split-off energy is given.", "The remaining notes are on the crystal's structure and ground state.", "The crystal lies 23 meV per atom above another structure of this formula, a measured one (COD 9009805) in space group Pnma."]}, "run_times": {"this_property": ["r²SCAN single point, 2 runs (12 atoms): 8 s (60 k-points) and 16 s (240 k-points) on 4 vCPUs (AMD EPYC).", "r²SCAN single point with band energies (12 atoms, 60 k-points, bands at 132 k-points): 7 s on 16 vCPUs (AMD EPYC).", "r²SCAN single point with band energies, 2 runs (12 atoms, 60 k-points): 9 s (bands at 18 k-points) and 11 s (bands at 19 k-points) on 4 vCPUs (AMD EPYC).", "r²SCAN+SOC single point with band energies (12 atoms, 60 k-points, with a search for the band edges over many further k-points): 11 s on 16 vCPUs (AMD EPYC).", "Together these used 7.7 vCPU-minutes."]}}